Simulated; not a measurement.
{"formula": "Ca3Mg4In4", "space_group": "Immm", "property": "electron–phonon coupling and superconductivity", "method": {"name": "Harmonic phonons and their coupling to the electrons by linear response in r²SCAN, without spin–orbit coupling, and then the isotropic Eliashberg equations, with an assumed μ* of 0.13, the conventional value (arXiv:cond-mat/9604124), which we take at the phonons' root mean square energy", "program": "dft", "known_error": "In our tests on 39 superconductors it gave 0.3 to 5.5 times the measured transition temperature, and typically 1.3 times, on 20 its λ was typically 1.5 times the value inferred from experiment, and a few metals that hardly superconduct, or don't, got transitions of up to 12 K."}, "notes": ["The mesh of phonons stands for a supercell 14 Å wide. The electrons' smearing of 0.4 eV, with which the phonons were calculated, can hide a weak charge-density wave. For the sums over the Fermi surface, the phonons and their coupling were interpolated onto a much denser mesh.", "A transition temperature of zero means that none was found down to 0.1 K.", "Our own script gets the gap at 0 K, which is Δ and not 2Δ, from the isotropic transition by Mitrović's fit, the coherence length from that gap, and the penetration depth from λ and the plasma energy, as means over directions for a crystal without defects."], "caution": "Some of these results are doubtful; see the notes after them.", "structure": {"cell": {"a": 4.682, "b": 8.065, "c": 15.754}, "sites": [["Ca", "2a", 0, 0, 0], ["Ca", "4j", 0.5, 0, 0.3778], ["Mg", "8l", 0, 0.3081, 0.3262], ["In", "4h", 0, 0.1852, 0.5], ["In", "4i", 0, 0, 0.222]], "relaxed_in": "r²SCAN", "starting_structure": "a calculated one from the Alexandria database"}, "values": {"electron_phonon_coupling_lambda": 0.42, "lambda_by_the_element_that_moves": {"Ca": 0.1, "Mg": 0.09, "In": 0.22}, "three_lowest_branches_share_of_lambda_percent": 32, "most_strongly_coupled_share_of_the_zone_that_gives_half_of_lambda_percent": 44, "superconducting_temperature_K": 0.23, "superconducting_temperature_at_other_mu_star_K": {"0.10": 0.5, "0.16": 0}, "superconducting_temperature_anisotropic_K": 0.29, "superconducting_temperature_by_mcmillans_formula_K": 0.28, "superconducting_temperature_by_allen_and_dynes_formula_K": 0.29, "superconducting_gap_meV": 0.035, "london_penetration_depth_nm": 62, "coherence_length_nm": 2300, "sommerfeld_coefficient_with_phonon_enhancement_mJ_per_K2_per_mol_of_formula_units": 19, "states_of_both_spins_at_fermi_level_per_eV_per_atom": 0.53, "plasma_energy_eV": 3.8, "root_mean_square_fermi_speed_1e6_m_per_s": 0.53, "coupling_weighted_logarithmic_mean_phonon_energy_meV": 9.9, "coupling_weighted_root_mean_square_phonon_energy_meV": 14, "lambda_times_mean_square_phonon_energy_meV2": 88, "phonon_energy_below_which_half_of_lambda_lies_meV": 9.2, "highest_phonon_energy_meV": 33}, "ground_state": {"method": "r²SCAN", "program": "dft", "energy_above_hull_meV_per_atom": 19, "magnetic_order": "none"}, "notes_on_the_results": {"notes": ["The anisotropic transition temperature is from equations that let the gap vary over the Fermi surface, and follow the density of states away from the Fermi level. At a quarter of that temperature, the middle 90% of the states at the Fermi level have gaps of 0.032 to 0.055 meV, a spread of 55% of their mean. With a transition under 1 K, that spread is unsure, and isn't among the values.", "With an eighth of the points on the mesh for the Fermi surface, λ comes out 2% higher, and the transition within 0.1 K. The density of states on the mesh for the Fermi surface is 4% above the converged one, so λ is probably about as much too high. The figure that is given for the states at the Fermi level is the converged one, and not the mesh's. The phonons' own mesh wasn't refined. The phonons were calculated directly at none of the wavevectors that would double the primitive cell, so an instability there could be missed."]}, "run_times": {"this_property": ["r²SCAN single point, 2 runs (11 atoms): 15 s (45 k-points) and 45 s (288 k-points) on 4 vCPUs (Intel Xeon).", "r²SCAN relaxation (11 atoms, 135 k-points, 4 steps): 7 s on 16 vCPUs (Intel Xeon).", "r²SCAN DFPT electron–phonon coupling with its ground state, Boltzmann resistivity and Eliashberg equations (11 atoms, 72 k-points, 9-point q-mesh, 1,944-point fine k- and q-mesh): 44 min on 60 vCPUs (Intel Xeon).", "Together these used 44 vCPU-hours."]}}